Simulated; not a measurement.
{"formula": "Ac2GeI2", "space_group": "P-3m1", "property": "spin–orbit splittings at the band edges", "method": {"name": "r²SCAN with spin–orbit coupling", "program": "dft", "known_error": "In our tests on 11 semiconductors with no atom heavier than tellurium, r²SCAN's split-off energies were typically 5% under the measured ones (in Carrier and Wei, arXiv:cond-mat/0403409), while its gaps are usually too narrow, and its spin splittings have had only one test against measurement (Sakano et al., arXiv:1205.3005)."}, "notes": ["The bands, and so the gap, were made self-consistent with spin–orbit coupling, with no atom moved.", "The crystal has an inversion, which with time reversal keeps every level twofold, so no band's spins are split."], "caution": "The crystal's structure or ground state is in some doubt; see the notes after the results.", "values": {"r²SCAN_gap_without_the_coupling_eV": 0.64, "r²SCAN_gap_with_the_coupling_eV": 0.57, "valence_top_at": "L", "conduction_bottom_at": "M", "valence_spin_splitting_meV": 0, "valence_spin_splitting_coefficient_α_eV_Å": 0, "conduction_spin_splitting_meV": 0, "conduction_spin_splitting_coefficient_α_eV_Å": 0}, "structure": {"cell": {"a": 4.654, "c": 11.023}, "sites": [["Ac", "2d", "1/3", "2/3", 0.1568], ["Ge", "1a", 0, 0, 0], ["I", "2d", "1/3", "2/3", 0.6514]], "relaxed_in": "r²SCAN+rVV10", "starting_structure": "a guess, made by putting other elements into another crystal's structure, and relaxing or resizing it with learned potentials"}, "ground_state": {"method": "r²SCAN+rVV10", "program": "dft", "energy_above_hull_meV_per_atom": 0, "magnetic_order": "none"}, "notes_on_the_results": {"notes": ["Without the coupling, neither edge is a threefold level that lies clear of the other bands, so no split-off energy is given.", "The remaining notes are on the crystal's structure and ground state.", "At its size, the gap in r²SCAN+rVV10 is typically 20 to 40% too narrow, by our tests, and can be under half the real one."]}, "run_times": {"this_property": ["r²SCAN single point, 2 runs (5 atoms): 16 s (50 k-points) and 23 s (243 k-points) on 4 vCPUs (Intel Xeon).", "r²SCAN single point with band energies, 2 runs (5 atoms, 144 k-points): 29 s (bands at 10 k-points) and 47 s (bands at 71 k-points) on 4 vCPUs (Intel Xeon).", "r²SCAN+SOC single point with band energies (5 atoms, 72 k-points, with a search for the band edges over many further k-points): 81 s on 16 vCPUs (Intel Xeon).", "Together these used 29 vCPU-minutes."]}}